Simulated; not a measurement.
{"formula": "Tl3WO7", "space_group": "Cmcm", "property": "band gap", "method": {"name": "HSE06, without phonons or spin–orbit coupling, but for the values that name the coupling", "program": "dft", "known_error": "In our tests HSE06 closed several narrow gaps, of up to 0.3 eV, and an optical one of 0.75 eV. A zero can also be false where the real crystal has a lower symmetry."}, "notes": ["The calculation keeps the crystal's symmetry, so it could miss a gap that needs orbitals or charges to order, or atoms to pair."], "structure": {"cell": {"a": 10.708, "b": 7.563, "c": 7.536}, "sites": [["Tl", "4c", 0, 0.4746, 0.25], ["Tl", "8d", 0.25, 0.25, 0], ["W", "4c", 0, 0.9959, 0.25], ["O", "4a", 0, 0, 0], ["O", "8e", 0.3584, 0, 0], ["O", "8g", 0.1237, 0.1892, 0.25], ["O", "8g", 0.1289, 0.8288, 0.25]], "relaxed_in": "r²SCAN", "starting_structure": "a calculated one from the Alexandria database"}, "values": {"band_gap_eV": 0.0, "band_gap_with_spin_orbit_eV": 0.0}, "ground_state": {"method": "r²SCAN", "program": "dft", "energy_above_hull_meV_per_atom": 39, "band_gap_eV": 0.0, "band_gap_with_spin_orbit_eV": 0.0, "magnetic_order": "none"}, "notes_on_the_results": {"notes": ["When HSE06 is made self-consistent with spin–orbit coupling, there is still no gap."]}, "run_times": {"this_property": ["HSE06 single point with band energies (22 atoms, 48 k-points, bands at 8 k-points): 37 s on 16 vCPUs (AMD EPYC).", "HSE06 single point (22 atoms, 48 k-points): 31 s on 16 vCPUs (AMD EPYC).", "r²SCAN+SOC single point with band energies (22 atoms, 90 k-points, with a search for the band edges over many further k-points): 50 s on 16 vCPUs (Intel Xeon).", "HSE06+SOC single point with band energies (22 atoms, 48 k-points, bands at 4 k-points): 3.9 min on 16 vCPUs (AMD EPYC).", "Together these used 94 vCPU-minutes."]}}